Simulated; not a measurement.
{"material": "amorphous As₄₄Ge₂₀Se₃₆", "nominal_atomic_percent": {"As": 44.0, "Ge": 20.0, "Se": 36.0}, "how_its_cells_were_made": "A learned potential (a NEP) cooled 6 melts of about 100 atoms (starting temperature 1200 K) at 0.7 K/ps, under 0.3 GPa, and another, PET-MAD, annealed them. VASP, in r²SCAN+rVV10 without spin, then relaxed each glass's atoms and volume at 0 K. The melts were cooled under a load, which was chosen to bring six trial glasses near their measured densities. So fast a quench leaves more disorder than a real glass has, and the composition may really crystallise or unmix.", "cell": "Number 2 of 6. One cell's values scatter about the glass's.", "atoms_in_the_cell": {"As": 44, "Ge": 20, "Se": 36}, "structure": {"method": "A learned potential's quench, last relaxed in r²SCAN+rVV10 by our DFT code.", "cubic_cell_side_angstrom": 14.016, "positions_angstrom": {"As": [[4.28, 2.39, 8.93], [12.96, 7.09, 8.28], [8.82, 9.71, 2.42], [13.61, 6.47, 0.18], [7.79, 10.24, 8.87], [4.57, 2.55, 5.2], [7.51, 4.11, 9.57], [3.74, 11.67, 5.41], [2.09, 8.92, 0.36], [9.75, 1.46, 8.19], [3.51, 2.68, 11.28], [6.7, 4.27, 0.04], [12.77, 2.51, 7.06], [5.37, 4.52, 8.37], [0.93, 0.33, 9.84], [13.22, 4.45, 5.59], [4.13, 9.27, 1.73], [6.92, 0.28, 5.47], [12.62, 8.22, 10.55], [9.95, 9.04, 8.73], [6.97, 12.07, 4.46], [9.46, 4.38, 6.42], [6.73, 8.06, 9.31], [1.97, 6.53, 1.08], [7.8, 2.88, 7.4], [13.12, 8.85, 0.77], [6.38, 2.91, 3.52], [1.75, 10.43, 8.32], [3.9, 12.19, 13.41], [1.59, 12.19, 6.56], [3.0, 0.23, 11.19], [9.75, 2.6, 4.74], [10.97, 3.64, 8.3], [3.93, 11.76, 1.83], [11.02, 1.01, 6.06], [7.2, 1.87, 10.58], [5.66, 2.27, 12.47], [8.73, 6.92, 8.32], [2.34, 0.06, 13.6], [1.35, 1.18, 4.94], [2.75, 7.98, 12.14], [5.21, 4.47, 2.03], [13.2, 8.94, 3.26], [7.19, 5.24, 3.39]], "Ge": [[0.36, 7.08, 11.92], [1.16, 3.57, 4.35], [10.79, 9.44, 6.44], [10.71, 13.83, 0.48], [0.41, 11.93, 9.75], [7.89, 7.68, 6.16], [11.71, 3.66, 3.83], [4.64, 12.34, 7.63], [9.62, 13.8, 12.12], [0.18, 12.89, 13.12], [1.97, 5.19, 9.36], [13.02, 2.22, 2.37], [11.33, 13.99, 10.12], [2.49, 9.16, 3.6], [10.53, 4.68, 0.28], [5.8, 13.87, 13.23], [9.32, 11.74, 3.73], [6.33, 12.28, 2.15], [9.37, 7.83, 12.16], [10.61, 8.96, 0.81]], "Se": [[6.07, 6.6, 5.09], [11.02, 6.47, 11.1], [11.85, 1.99, 0.31], [12.14, 11.94, 9.05], [9.14, 7.0, 0.38], [3.41, 5.93, 13.18], [0.45, 4.8, 11.09], [0.75, 10.8, 3.38], [7.01, 9.88, 6.63], [3.64, 9.27, 5.65], [13.79, 0.23, 3.41], [9.93, 7.84, 4.89], [3.44, 1.02, 3.72], [0.93, 7.32, 3.72], [7.09, 7.62, 11.64], [1.33, 6.97, 7.96], [2.86, 13.96, 7.6], [3.17, 4.67, 4.87], [7.44, 12.79, 11.82], [4.17, 5.9, 9.96], [0.91, 3.56, 1.96], [11.15, 5.54, 2.55], [3.92, 10.8, 9.34], [10.28, 9.97, 12.63], [8.53, 3.38, 1.2], [13.12, 9.0, 6.78], [9.92, 13.88, 2.75], [12.54, 12.28, 0.72], [6.59, 0.47, 1.32], [7.74, 11.0, 0.7], [6.78, 13.37, 7.69], [2.13, 3.14, 8.18], [10.89, 11.64, 5.55], [13.32, 0.62, 11.67], [9.23, 2.18, 11.81], [0.58, 10.9, 11.9]]}}, "density": {"method": "The volume that VASP's r²SCAN+rVV10 gave after the learned potential's quench.", "known_error": "It was about 4% under the measured density in 32 chalcogenide glasses and films.", "g_per_cm3": 4.58}, "thermal_conductivity": {"method": "Calculated by the harmonic theory of Allen and Feldman, in r²SCAN+rVV10 without spin, by our plane-wave PAW DFT code. That relaxed the cell's atoms again at its volume, to 0.003 eV/Å, and found its force constants by perturbation theory, at 300 eV and Γ. They were interpolated to 4×4×4 wavevectors, with the long-ranged forces of the Born charges. A mode's diffusivity sums its couplings to the others by the heat flux, and we gave that sum's delta function a Gaussian's standard deviation of 0.45 meV, which is four spacings of the lower half of the modes. The modes have Bose–Einstein statistics, and the structure is frozen at every temperature. Anharmonicity, the long free paths of sound waves, any electrons' heat and a film's interfaces are left out.", "known_error": "It usually reads low, and it failed its check on changes. For about 35 chalcogenide glasses and films at room temperature, it gave a median of about 0.75 of the measured value, and 0.6 to 1.15 for eight in ten. Most bulk selenides read about 0.7, as did Ge₂Sb₂Te₅, the best-measured film, while one laboratory's films and two Te-rich glasses mostly read high. It followed the changes among bulk Ge–Ga–Se glasses, but among like tellurides it did worse than assuming none. Other temperatures are unchecked, and many such glasses soften or crystallise below 600 K.", "at_300_k_w_per_m_k": 0.162, "along_x_y_and_z_at_300_k_w_per_m_k": [0.185, 0.122, 0.179], "by_temperature_w_per_m_k": {"100 K": 0.145, "150 K": 0.154, "200 K": 0.158, "250 K": 0.161, "300 K": 0.162, "400 K": 0.163, "500 K": 0.164, "600 K": 0.164}}, "dielectric_response": {"method": "Perturbation theory in r²SCAN+rVV10 by our DFT code, on one shifted k-point, with the ions' part from the harmonic modes at Γ. One soft mode can dominate that part in a cell.", "known_error": "These weren't checked against measurements, and defect levels in a quenched cell's gap can inflate them. In 99 chalcogenide cells the electronic constant was a median 6% above that of a method in VASP, and the static one 9%. In this cell, the program warned that the k-points may be too few for this response.", "electronic_dielectric_constant": 10.7, "static_dielectric_constant": 15.8, "mean_born_charges_e": {"As": 0.3, "Ge": 2.06, "Se": -1.51}}, "run_times": ["r²SCAN+rVV10 relaxation, perturbation theory with a field and Allen–Feldman sums in our DFT code (100 atoms): 957 s on 16 vCPUs (AMD EPYC)."]}